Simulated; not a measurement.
{"formula": "Y2Cu2Zn", "space_group": "Immm", "property": "electric field gradients and quadrupole couplings", "method": {"name": "r²SCAN", "program": "dft", "known_error": "In our tests on 74 crystals, none a known magnet or with a U, 83 quadrupole couplings lay typically 10% from the measured ones, but small ones can be far off, and in four salts with nearly degenerate d orbitals Fe's Mössbauer splittings were mostly 1.6 to 3 times too large."}, "notes": ["The gradients are for atoms at rest. Vzz is the tensor's principal value of largest size. A coupling is the size of eQVzz/h, for the isotope's tabulated quadrupole moment Q (Stone, IAEA, INDC(NDS)-0833, 2021).", "The gradients are those of the magnetic state, whose order, uneven filling of the orbitals or slight distortion can give a site a gradient or an asymmetry that the structure's symmetry forbids. Where it makes a site's atoms differ, the largest is given. An NQR line leaves out the hyperfine field of that order, which would split it."], "caution": "Some of these results are doubtful; see the notes after them.", "values": {"sites": {"Y": {"Vzz_1e21_V_per_m2": -2.63, "asymmetry": 0.09}, "Cu": {"Vzz_1e21_V_per_m2": 5.31, "asymmetry": 0.09, "Vzz_axis": "along c", "isotope": "63Cu", "quadrupole_coupling_size_MHz": 28.3, "highest_NQR_line_MHz": 14.2}, "Zn": {"Vzz_1e21_V_per_m2": 3.83, "asymmetry": 0.01, "isotope": "67Zn", "quadrupole_coupling_size_MHz": 11.3, "highest_NQR_line_MHz": 3.39}}}, "structure": {"cell": {"a": 4.229, "b": 5.519, "c": 8.373}, "sites": [["Y", "4i", 0, 0, 0.2964], ["Cu", "4g", 0, 0.2719, 0], ["Zn", "2b", 0, 0.5, 0.5]], "relaxed_in": "r²SCAN", "starting_structure": "a calculated one from the Alexandria database"}, "ground_state": {"method": "r²SCAN", "program": "dft", "energy_above_hull_meV_per_atom": 23, "magnetic_order": "ferromagnetic", "kind_of_order_is_decided_in_this_method": false}, "notes_on_the_results": {"notes": ["By Löwdin's projections, Cu's d orbitals hold 9.72 electrons, and dxy + dx²−y² − (dxz + dyz)/2 − dz² is +0.02, with z along the axis of Vzz. These counts move charge from anions to cations, so they compare only between sites with like neighbours, and to about 0.03 electron. A positive imbalance makes Vzz more positive, but uneven p orbitals, which aren't counted, often outweigh it.", "At Y and Zn, a coarser mesh of k-points may change the gradient by up to a quarter, or by 0.04 × 10²¹ V/m² where it is small.", "The remaining notes are on the crystal's structure and ground state.", "Learned potentials relaxed some other structures of this formula and put them higher, and DFT didn't calculate them, so one may still be lower.", "The magnetic order is undecided, since the lowest states are too close to rank with confidence. DFT often gives a metal weak moments that the real one lacks, so this one's may not be real."]}, "run_times": {"this_property": ["r²SCAN single point with electric field gradients, 2 runs (5 atoms, spin-polarised): 37 s (1,944 k-points) and 71 s (4,000 k-points) on 16 vCPUs (AMD EPYC).", "r²SCAN single point (5 atoms, 864 k-points, spin-polarised): 1.7 min on 4 vCPUs (AMD EPYC).", "Together these used 35 vCPU-minutes."]}}